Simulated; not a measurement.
{"formula": "Ag3PdF6", "space_group": "Fmmm", "property": "relaxed structure and formation energy", "method": {"name": "r²SCAN", "program": "dft", "known_error": "On oxides and halides in our tests, it missed measured formation enthalpies by 0.07 eV per atom and volumes by 1% on average. Its competing phases and elements may have used any of our builds. Put on one zero, their energies agreed within 0.13 meV per atom in nine of ten, but about one magnetic run in fifty ended in another state."}, "notes": ["A learned potential took the relaxation's first steps, and DFT finished it. No distortion of lower symmetry was looked for, except any that an order of spins or orbitals brings, so the crystal may be unstable against one.", "The hull is built from a list of measured and predicted phases of these elements, in the same method. Most of those were relaxed by a learned potential and then loosely by DFT, which in a few left the potential's cell as it was.", "In our tests the cohesive energies of 22 transition metals missed by 0.4 eV per atom on average, and a compound carries its elements' errors in proportion.", "A label such as Ag1 counts that element's sites, in the structure's order.", "The formation energy is relative to fcc Ag, fcc Pd (ferromagnetic in r²SCAN, unlike the real metal; the moments lower that metal by about 10 meV per Pd atom) and F₂ molecules.", "Its gap is called direct or indirect in the zone of the magnetic cell, which is twice as large as the crystal's primitive cell and folds its bands.", "r²SCAN can choose the wrong magnetic order, or give one to a crystal that really has none."], "caution": "Some of these results are doubtful; see the notes after them.", "structure": {"cell": {"a": 6.893, "b": 8.18, "c": 10.862}, "sites": [["Ag", "4a", 0, 0, 0], ["Ag", "8f", 0.25, 0.25, 0.25], ["Pd", "4b", 0, 0, 0.5], ["F", "8h", 0, 0.263, 0], ["F", "16n", 0.2181, 0, 0.3655]], "relaxed_in": "r²SCAN", "before_relaxation": {"source": "a calculated one from the Alexandria database", "space_group": "Fmmm", "cell": {"a": 7.113, "b": 8.287, "c": 11.089}, "sites": [["Ag", "4a", 0, 0, 0], ["Ag", "8f", 0.25, 0.25, 0.25], ["Pd", "4b", 0, 0, 0.5], ["F", "8h", 0, 0.2619, 0], ["F", "16n", 0.2181, 0, 0.3672]]}}, "values": {"formation_energy_eV_per_atom": -1.264, "energy_above_hull_meV_per_atom": 66, "cohesive_energy_eV_per_atom": 3.06, "band_gap_eV": 0.73, "gap_is_direct": false, "least_direct_gap_eV": 0.75, "density_g_per_cm3": 5.9, "volume_Å3_per_atom": 15.31, "magnetic_order": "antiferromagnetic", "kind_of_order_is_decided_in_this_method": true, "net_moment_μB_per_formula_unit": 0.0, "dimensions_of_bonding": 3, "is_polar": false, "nearest_neighbours_Å": {"Pd–F": 1.94, "Ag–F": 2.15}, "neighbours": {"Ag1": "6 F (2 at 2.15 and 4 at 2.43 Å, the nearest two 180° apart) [AgF₆ octahedron, uneven bonds, angles 74 to 106°]", "Ag2": "4 F at 2.41 Å [AgF₄, with angles of 64, 117 and 170°]", "Pd": "6 F (2 at 1.94 and 4 at 2.10 Å) [PdF₆ octahedron]", "F1": "1 Pd at 1.94 Å and 1 Ag at 2.15 Å (Pd–F–Ag 180°)", "F2": "1 Pd at 2.10 Å and 3 Ag (2 at 2.41 and 1 at 2.43 Å)"}, "shortest_distances_of_other_pairs_Å": {"Ag–Ag": 3.45, "Ag–Pd": 3.45}, "lowest_mixture_of_other_formulas": [{"formula": "Ag2PdF5", "space_group": "C2/c", "share_of_atoms": 0.8, "formation_energy_eV_per_atom": -1.372, "structure_is_from": "Alexandria"}, {"formula": "AgF", "space_group": "P6_3/mmc", "share_of_atoms": 0.2, "formation_energy_eV_per_atom": -1.159, "structure_is_from": "our own calculations"}], "energy_above_that_mixture_meV_per_atom": 66}, "notes_on_the_results": {"notes": ["Through its 6 F, Ag1 shares edges with 2 Pd, and corners with 8 Ag (Ag–F–Ag 104°) and 2 Pd. Through its 4 F, Ag2 shares edges with 2 Ag, and corners with 4 Ag (Ag–F–Ag 104°) and 4 Pd. Through its 6 F, Pd shares edges with 2 Ag, and corners with 10 Ag.", "Another structure of this formula, one from Alexandria in space group P2_1/c, lies 59 meV per atom below the crystal. That structure has a formation energy of −1.322 eV per atom and 14.5 Å³ per atom, and is listed with 20 atoms in its primitive cell. On its own mesh of k-points, that structure's gap is 0.4 eV in r²SCAN (a full calculation may find another magnetic order, and a gap that differs by about 1 eV).", "The AgF in the mixture lies 20 meV per atom below a measured form, which is in space group Fm-3m (COD 9008598).", "Without a U, the gap in r²SCAN of a compound with moments on an open d shell can be several times too narrow."]}, "run_times": {"relaxation_and_ground_state": ["The learned potential PET-MAD, first guess at the structure, which DFT may not use (10 atoms): 15 s on 4 vCPUs (AMD EPYC).", "r²SCAN single point, 11 runs: from 6 s (10 atoms, 72 k-points, light settings) to 22 s (10 atoms, 288 k-points, spin-polarised) on 4 vCPUs (AMD EPYC), summing to 2.4 min.", "r²SCAN single point, 4 runs (spin-polarised): from 11 s (20 atoms, 64 k-points, light settings) to 19 s (40 atoms, 18 k-points, light settings) on 16 vCPUs (AMD EPYC), summing to 62 s.", "r²SCAN relaxation (10 atoms, 288 k-points, spin-polarised, 10 steps): 28 s on 16 vCPUs (AMD EPYC).", "r²SCAN single point with band energies, 2 runs (20 atoms, 144 k-points, spin-polarised): 17 s (bands at 12 k-points) and 27 s (bands at 85 k-points) on 16 vCPUs (AMD EPYC).", "Together these used 46 vCPU-minutes."]}}